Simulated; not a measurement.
{"formula": "La4CoSb2", "space_group": "I4/mmm", "property": "optical response and colour of a metal", "method": {"name": "r²SCAN+rVV10", "program": "dft", "known_error": "In our tests on 21 metals, its reflectance near 633 nm missed the measured one by 4 percentage points in the median, but by 19 to 28 in copper, TiN and AuAl₂, and in an earlier test by 38 in VN."}, "notes": ["The spectrum is that of independent particles, without local fields or spin–orbit coupling. The free electrons' damping isn't calculated, but taken as 0.1 eV. The transitions between bands are smeared by 0.1 eV, and their lifetimes, which would smooth peaks and dips, are left out.", "A reflectance is a flat surface's at normal incidence, and the colour is that of its mirror reflection in daylight. They and ε are means over polarisations. The film is free-standing and has that mean ε, and the sunlight is AM1.5G. The sphere is far smaller than the wavelength, and a value for a range is a mean over photon energy. The dip is the lowest clear local minimum from 390 to 750 nm, and its place is only rough.", "r²SCAN+rVV10 misplaces the f levels of La, so the transitions from or to them are unreliable.", "The lowest plasmon is taken as the first energy at which ε₁ rises through zero with an ε₂ under 2, or under 5 if that zero is sharp. The strongest peak of energy loss can lie far higher. Over 8 eV ε₁ often grazes zero, so the plasmon can be many eV wide, and another zero could have counted. Its energy hasn't been tested against measurement.", "The remaining notes are on the crystal's structure and ground state.", "r²SCAN puts the magnetic metals Cr, Fe and Co too low in energy beside many of their compounds, so one that has been made can seem unstable, most of all where that element is among its competing phases."], "values": {"unscreened_plasma_energy_of_free_electrons_eV": 2.5, "polarisation_of_plasmon_and_onset": "none, as they are those of the mean ε", "lowest_plasmon_eV": 11.03, "interband_onset_eV": null, "reflectance_percent": {"450 nm": 40, "550 nm": 40, "633 nm": 40, "650 nm": 40}, "permittivity_at_633_nm": {"ε1": 6.1, "ε2": 12}, "dip_in_reflectance": {"wavelength_nm": 500, "reflectance_percent": 38}, "interband_ε2": {"0.5 eV": 42, "0.75 eV": 25, "1 eV": 21, "1.25 eV": 15, "1.5 eV": 14, "2 eV": 12, "3 eV": 12, "5 eV": 11}, "colour_CIELAB": {"L*": 69, "a*": 1, "b*": 0, "C*": 1}, "sunlight_absorbed_by_an_opaque_piece_percent": 55, "daylight_through_a_10_nm_film_percent": 35, "width_of_hyperbolic_range_eV": 0.0, "absorption_of_a_small_sphere_in_water_um2_per_um3": {"400 to 700 nm": 14, "700 to 1350 nm": 7.7}, "mean_interband_ε2_from_800_to_2500_nm": 22}, "structure": {"cell": {"a": 4.936, "c": 17.649}, "sites": [["La", "4c", 0, 0.5, 0], ["La", "4e", 0, 0, 0.1717], ["Co", "2a", 0, 0, 0], ["Sb", "4e", 0, 0, 0.3583]], "relaxed_in": "r²SCAN+rVV10", "starting_structure": "a calculated one from the Alexandria database"}, "ground_state": {"method": "r²SCAN+rVV10", "program": "dft", "energy_above_hull_meV_per_atom": 47, "magnetic_order": "none"}, "notes_on_the_results": {"notes": ["The mean ε₁ first rises through zero at 0.85 eV, but with an ε₂ of 24 that is too damped to count as a plasmon. The lowest zero that is sharp, or has little loss, is the plasmon at 11.03 eV.", "The mean ε₂ of the transitions between bands is already over 1 at 0.3 eV, the lowest energy that is looked at, so no onset is given. A clear window, in which it stays under 1 just above the plasmon, is looked for only where the plasmon lies under 5 eV.", "The absorption of a small sphere of it in water has no strong, clear peak between 0.5 and 5 eV, but rises to 50 μm² per μm³ by 5 eV. The sphere's plasmon needs ε₁ near −3.5 and a small ε₂.", "From 4.32 eV to 4.69 eV, ε₁ is negative for one polarisation and positive for another, and that is the widest of several such stretches. But to count as hyperbolic it has to be larger in size than ε₂ in both, and no such range is 0.05 eV wide. Within that stretch it comes nearest at 4.44 eV, where ε is −0.68 + 12i across c and 0.81 + 9.5i along c."]}, "run_times": {"this_property": ["r²SCAN+rVV10 single point with independent-particle optics (7 atoms, 392 k-points, 196-point k-mesh for the optics, 158 bands, k·p interpolation between the k-points): 87 s on 4 vCPUs (AMD EPYC)."]}}